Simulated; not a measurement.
{"formula": "Sr3AuIn3Ge2", "space_group": "P-62m", "property": "relaxed structure and formation energy", "method": {"name": "r²SCAN", "program": "dft", "known_error": "On alloys and other crystals with few anions or none in our tests, it missed measured formation enthalpies by 0.05 eV per atom and volumes by 1.5% on average. Its competing phases and elements may have used any of our builds. Put on one zero, their energies agreed within 0.13 meV per atom in nine of ten, but about one magnetic run in fifty ended in another state."}, "notes": ["A learned potential took the relaxation's first steps, and DFT finished it. No distortion of lower symmetry was looked for, except any that an order of spins or orbitals brings, so the crystal may be unstable against one.", "The values with spin–orbit coupling rest on a further run, with no atom moved. All the others leave it out.", "The hull is built from a list of measured and predicted phases of these elements, in the same method. Most of those were relaxed by a learned potential and then loosely by DFT, which in a few left the potential's cell as it was.", "In our tests the cohesive energies of 22 transition metals missed by 0.4 eV per atom on average, and a compound carries its elements' errors in proportion.", "The states at the Fermi level are averaged over about 0.1 eV.", "The formation energy is relative to fcc Sr (ferromagnetic in r²SCAN, unlike the real metal; the moments lower that metal by about 8 meV per Sr atom), fcc Au, tetragonal In and diamond Ge.", "Our list of phases has no other structure of this formula, so none was compared."], "structure": {"cell": {"a": 7.626, "c": 4.665}, "sites": [["Sr", "3f", 0.4175, 0, 0], ["Au", "1a", 0, 0, 0], ["In", "3g", 0.7559, 0, 0.5], ["Ge", "2d", "1/3", "2/3", 0.5]], "relaxed_in": "r²SCAN", "before_relaxation": {"source": "a calculated one from the Alexandria database", "space_group": "P-62m", "cell": {"a": 7.653, "c": 4.691}, "sites": [["Sr", "3f", 0.4195, 0, 0], ["Au", "1a", 0, 0, 0], ["In", "3g", 0.7556, 0, 0.5], ["Ge", "2d", "1/3", "2/3", 0.5]]}}, "values": {"formation_energy_eV_per_atom": -0.661, "energy_above_hull_meV_per_atom": 18, "cohesive_energy_eV_per_atom": 3.3, "band_gap_eV": 0.0, "states_at_fermi_level_per_eV_per_atom": 0.21, "unenhanced_sommerfeld_coefficient_mJ_per_K2_per_mol_of_atoms": 0.5, "density_g_per_cm3": 6.71, "volume_Å3_per_atom": 26.1, "magnetic_order": "none", "formation_energy_with_spin_orbit_eV_per_atom": -0.667, "band_gap_with_spin_orbit_eV": 0.0, "states_at_fermi_level_with_spin_orbit_per_eV_per_atom": 0.21, "dimensions_of_bonding": 3, "is_polar": false, "nearest_neighbours_Å": {"In–Ge": 2.94, "Au–In": 2.98, "Sr–Au": 3.18}, "neighbours": {"Sr": "1 Au at 3.18 Å, 4 Ge at 3.27 Å, 6 In (2 at 3.48 and 4 at 3.62 Å) and 4 Sr at 3.97 Å", "Au": "6 In at 2.98 Å and 3 Sr at 3.18 Å", "In": "2 Ge at 2.94 Å, 2 Au at 2.98 Å, 2 In at 3.22 Å and 6 Sr (2 at 3.48 and 4 at 3.62 Å)", "Ge": "3 In at 2.94 Å and 6 Sr at 3.27 Å"}, "lowest_mixture_of_other_formulas": [{"formula": "SrIn2", "space_group": "P6_3/mmc", "share_of_atoms": 0.444, "formation_energy_eV_per_atom": -0.621, "structure_is_from": "the Materials Project"}, {"formula": "Sr2AuGe3", "space_group": "Fmmm", "share_of_atoms": 0.444, "formation_energy_eV_per_atom": -0.722, "structure_is_from": "OQMD"}, {"formula": "SrAuIn", "space_group": "Pnma", "share_of_atoms": 0.111, "formation_energy_eV_per_atom": -0.745, "structure_is_from": "the Materials Project"}], "energy_above_that_mixture_meV_per_atom": 18}, "notes_on_the_results": {"notes": ["No moments survive from a start with parallel spins.", "Its electrons could fill whole bands, but these overlap the next by at least 1.22 eV."]}, "run_times": {"relaxation_and_ground_state": ["The learned potential PET-MAD, first guess at the structure, which DFT may not use (9 atoms): 13 s on 4 vCPUs (AMD EPYC).", "r²SCAN single point, 4 runs (9 atoms): from 15 s (200 k-points, light settings) to 28 s (539 k-points) on 4 vCPUs (AMD EPYC), summing to 82 s.", "r²SCAN relaxation (9 atoms, 200 k-points, 4 steps): 27 s on 4 vCPUs (AMD EPYC).", "r²SCAN relaxation (9 atoms, 539 k-points, 4 steps): 14 s on 16 vCPUs (AMD EPYC).", "r²SCAN single point with band energies (9 atoms, 225 k-points, bands at 108 k-points): 17 s on 16 vCPUs (AMD EPYC).", "r²SCAN single point with density of states (9 atoms, 112 k-points, 896-point k-mesh for the density of states): 23 s on 4 vCPUs (AMD EPYC).", "r²SCAN+SOC single point with density of states (9 atoms, 112 k-points, 896-point k-mesh for the density of states): 27 s on 16 vCPUs (AMD EPYC).", "Together these used 25 vCPU-minutes."]}}